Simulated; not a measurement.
{"formula": "Yb2PdGe6", "space_group": "Cmce", "property": "electric field gradients and quadrupole couplings", "method": {"name": "r²SCAN", "program": "our DFT code", "known_error": "In our tests on 74 crystals, 83 quadrupole couplings of various elements lay typically 10% from the measured ones, and within 25% four times in five, though small ones can be far off."}, "notes": ["The gradients are for atoms at rest. Vzz is the tensor's principal value of largest size. A coupling is the size of eQVzz/h, for the isotope's tabulated quadrupole moment Q (Stone, IAEA, INDC(NDS)-0833, 2021). A site's number counts its element's sites in the structure's order.", "Spin–orbit coupling is left out, which can move the gradients at and beside Yb. In our tests it moved some heavy elements' by next to nothing, and Bi's in Bi₂Se₃ by over half.", "The gradient at Pd is what is left of large parts that cancel. In our repeats of gradients over 0.3 × 10²¹ V/m² that passed our other checks, our DFT code's and VASP's sizes differed by over a quarter at 3 of 36 sites of Pd and 12 of 55 of Pt.", "The remaining notes are on the crystal's structure and ground state.", "r²SCAN binds trivalent Yb too weakly, by about 0.6 eV for each Yb atom beyond its usual error, and divalent YbCl₂ by 0.4, in our tests against measurement. It also puts Yb's filled 4f levels too high, which narrows the gap of a compound of divalent Yb or closes it."], "caution": "Some of these results are doubtful; see the notes after them.", "structure": {"cell": {"a": 8.193, "b": 7.999, "c": 21.957}, "sites": [["Yb", "16g", 0.249, 0.1249, 0.0829], ["Pd", "8f", 0, 0.125, 0.6422], ["Ge", "8f", 0, 0.0955, 0.1942], ["Ge", "8f", 0, 0.1211, 0.9625], ["Ge", "8f", 0, 0.1293, 0.53], ["Ge", "8f", 0, 0.1545, 0.3064], ["Ge", "16g", 0.2233, 0.1249, 0.8059]], "relaxed_in": "r²SCAN", "starting_structure": "a measured one from the Crystallography Open Database"}, "values": {"sites": {"Yb": {"Vzz_1e21_V_per_m2": null}, "Pd": {"Vzz_1e21_V_per_m2": -4.95, "asymmetry": 0.22, "isotope": "105Pd", "quadrupole_coupling_size_MHz": 79.0, "highest_NQR_line_MHz": 23.5}, "Ge1": {"Vzz_1e21_V_per_m2": -5.15, "asymmetry": 0.2, "Vzz_axis": "at 31° to its shortest bond (to Ge)", "isotope": "73Ge", "quadrupole_coupling_size_MHz": 24.4, "highest_NQR_line_MHz": 4.06}, "Ge2": {"Vzz_1e21_V_per_m2": -8.36, "asymmetry": 0.17, "Vzz_axis": "along a", "isotope": "73Ge", "quadrupole_coupling_size_MHz": 39.6, "highest_NQR_line_MHz": 6.58}, "Ge3": {"Vzz_1e21_V_per_m2": 4.25, "asymmetry": 0.42, "Vzz_axis": "at 37° to its shortest bond (to Ge)", "isotope": "73Ge", "quadrupole_coupling_size_MHz": 20.1, "highest_NQR_line_MHz": 3.31}, "Ge4": {"Vzz_1e21_V_per_m2": -5.21, "asymmetry": 0.28, "Vzz_axis": "at 42° to its shortest bond (to Pd)", "isotope": "73Ge", "quadrupole_coupling_size_MHz": 24.7, "highest_NQR_line_MHz": 4.09}, "Ge5": {"Vzz_1e21_V_per_m2": -5.17, "asymmetry": 0.39, "Vzz_axis": "at 22° to its shortest bond (to Ge)", "isotope": "73Ge", "quadrupole_coupling_size_MHz": 24.5, "highest_NQR_line_MHz": 4.03}}}, "ground_state": {"method": "r²SCAN", "program": "our DFT code", "energy_above_hull_meV_per_atom": 3, "magnetic_order": "none", "kind_of_order_is_decided_in_this_method": false}, "notes_on_the_results": {"notes": ["In 10²¹ V/m², Vzz comes out as −5.87 (asymmetry 0.42) at Yb. That isn't given as a value, since the f shell may be partly filled, and this calculation can't be relied on for which of its orbitals are filled.", "By Löwdin's projections, Ge2's p orbital along the axis of Vzz holds 1.09 electrons, and the two across it 0.86 each on average; Ge4's p orbital along the axis of Vzz holds 0.97 electrons, and the two across it 0.85 each on average; Ge5's p orbital along the axis of Vzz holds 0.96 electrons, and the two across it 0.86 each on average. These counts move charge from anions to cations, so they compare only between sites with like neighbours, and to about 0.03 electron. In our tests such counts followed large changes of a gradient, but not always those of about 10%.", "At Pd, a coarser mesh of k-points may change the gradient by up to a quarter, or by 0.04 × 10²¹ V/m² where it is small.", "The remaining notes are on the crystal's structure and ground state.", "The magnetic order is undecided, since the lowest states are too close to rank with confidence.", "Spin–orbit coupling takes the ground state's density of states at the Fermi level from 0.61 to 1.80 per eV per atom. So large a change may come from a sharp peak, and is then unreliable."]}, "run_times": {"this_property": ["Our DFT code, r²SCAN single point with electric field gradients, 2 runs (36 atoms): 37 s (72 k-points) and 2.7 min (196 k-points) on 16 vCPUs.", "Our DFT code, r²SCAN single point (36 atoms, 144 k-points): 3.8 min on 16 vCPUs (Intel Xeon).", "Together these used 1.9 vCPU-hours."]}}